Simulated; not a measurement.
{"formula": "Sr2Cu5Au12", "space_group": "R-3m", "property": "relaxed structure and formation energy", "method": {"name": "r²SCAN", "program": "dft", "known_error": "On alloys and other crystals with few anions or none in our tests, it missed measured formation enthalpies by 0.05 eV per atom and volumes by 1.5% on average. Its competing phases and elements may have used any of our builds. Put on one zero, their energies agreed within 0.13 meV per atom in nine of ten, but about one magnetic run in fifty ended in another state."}, "notes": ["A learned potential took the relaxation's first steps, and DFT finished it. No distortion of lower symmetry was looked for, except any that an order of spins or orbitals brings, so the crystal may be unstable against one.", "The values with spin–orbit coupling rest on a further run, with no atom moved. All the others leave it out.", "The hull is built from a list of measured and predicted phases of these elements, in the same method. Most of those were relaxed by a learned potential and then loosely by DFT, which in a few left the potential's cell as it was.", "In our tests the cohesive energies of 22 transition metals missed by 0.4 eV per atom on average, and a compound carries its elements' errors in proportion.", "The states at the Fermi level are averaged over about 0.1 eV.", "A label such as Cu1 counts that element's sites, in the structure's order.", "The formation energy is relative to fcc Sr (ferromagnetic in r²SCAN, unlike the real metal; the moments lower that metal by about 8 meV per Sr atom), fcc Cu and fcc Au.", "Our list of phases has no other structure of this formula, so none was compared."], "structure": {"cell": {"a": 9.339, "c": 13.755}, "sites": [["Sr", "6c", 0, 0, 0.3458], ["Cu", "6c", 0, 0, 0.0922], ["Cu", "9d", 0.5, 0, 0.5], ["Au", "18f", 0.3, 0, 0], ["Au", "18h", 0.1544, 0.8456, 0.1801]], "relaxed_in": "r²SCAN", "before_relaxation": {"source": "a calculated one from the Alexandria database", "space_group": "R-3m", "cell": {"a": 9.418, "c": 14.044}, "sites": [["Sr", "6c", 0, 0, 0.3446], ["Cu", "6c", 0, 0, 0.091], ["Cu", "9d", 0.5, 0, 0.5], ["Au", "18f", 0.3002, 0, 0], ["Au", "18h", 0.1554, 0.8446, 0.1799]]}}, "values": {"formation_energy_eV_per_atom": -0.285, "energy_above_hull_meV_per_atom": 36, "cohesive_energy_eV_per_atom": 3.66, "band_gap_eV": 0.0, "states_at_fermi_level_per_eV_per_atom": 0.27, "unenhanced_sommerfeld_coefficient_mJ_per_K2_per_mol_of_atoms": 0.64, "density_g_per_cm3": 13.7, "volume_Å3_per_atom": 18.23, "magnetic_order": "none", "formation_energy_with_spin_orbit_eV_per_atom": -0.294, "band_gap_with_spin_orbit_eV": 0.0, "states_at_fermi_level_with_spin_orbit_per_eV_per_atom": 0.29, "dimensions_of_bonding": 3, "is_polar": false, "nearest_neighbours_Å": {"Cu–Cu": 2.54, "Cu–Au": 2.61, "Sr–Au": 3.28}, "neighbours": {"Sr": "15 Au at 3.28 to 3.70 Å, 4 Cu (1 at 3.49 and 3 at 3.65 Å) and 1 Sr at 4.24 Å", "Cu1": "4 Cu (1 at 2.54 and 3 at 2.88 Å), 9 Au (3 at 2.77 and 6 at 3.08 Å) and 1 Sr at 3.49 Å", "Cu2": "8 Au (4 at 2.61 and 4 at 2.70 Å), 2 Cu at 2.88 Å and 2 Sr at 3.65 Å [icosahedron]", "Au1": "4 Cu (2 at 2.70 and 2 at 3.08 Å), 6 Au (2 at 2.80, 2 at 2.82 and 2 at 2.85 Å) and 2 Sr at 3.28 Å", "Au2": "3 Cu (2 at 2.61 and 1 at 2.77 Å), 6 Au (2 at 2.82, 2 at 2.85 and 2 at 2.92 Å) and 3 Sr (1 at 3.38, 1 at 3.48 and 1 at 3.70 Å)"}, "lowest_mixture_of_other_formulas": [{"formula": "SrAu5", "space_group": "P6/mmm", "share_of_atoms": 0.632, "formation_energy_eV_per_atom": -0.482, "structure_is_from": "the Materials Project"}, {"formula": "Cu3Au", "space_group": "Pm-3m", "share_of_atoms": 0.316, "formation_energy_eV_per_atom": -0.041, "structure_is_from": "the Materials Project"}, {"formula": "CuAu", "space_group": "P4/mmm", "share_of_atoms": 0.053, "formation_energy_eV_per_atom": -0.055, "structure_is_from": "the Materials Project"}], "energy_above_that_mixture_meV_per_atom": 36}, "notes_on_the_results": {"notes": ["No lower state came from starting with parallel spins."]}, "run_times": {"relaxation_and_ground_state": ["The learned potential PET-MAD, first guess at the structure, which DFT may not use (19 atoms): 19 s on 4 vCPUs (AMD EPYC).", "r²SCAN single point, 2 runs (19 atoms): 22 s (32 k-points, spin-polarised) and 35 s (108 k-points, light settings) on 4 vCPUs (Intel Xeon).", "r²SCAN single point, 3 runs (19 atoms): from 14 s (108 k-points, spin-polarised, light settings) to 38 s (7×7×7 k-mesh) on 16 vCPUs (Intel Xeon), summing to 69 s.", "r²SCAN relaxation, 2 runs (19 atoms): 18 s (112 k-points, 5 steps) and 28 s (7×7×7 k-mesh, 4 steps) on 16 vCPUs (Intel Xeon).", "r²SCAN single point with band energies (19 atoms, 175 k-points, bands at 92 k-points): 58 s on 16 vCPUs (Intel Xeon).", "r²SCAN single point with density of states (19 atoms, 54 k-points, 432-point k-mesh for the density of states): 22 s on 16 vCPUs (Intel Xeon).", "r²SCAN+SOC single point with density of states (19 atoms, 54 k-points, 432-point k-mesh for the density of states): 63 s on 16 vCPUs (Intel Xeon).", "Together these used 74 vCPU-minutes."]}}